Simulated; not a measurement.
{"formula": "Ti2NiIr", "space_group": "Fm-3m", "property": "optical response and colour of a metal", "method": {"name": "r²SCAN", "program": "dft", "known_error": "In our tests on 21 metals, its reflectance near 633 nm missed the measured one by 4 percentage points in the median, but by 19 to 28 in copper, TiN and AuAl₂, and in an earlier test by 38 in VN."}, "notes": ["The spectrum is that of independent particles, without local fields or spin–orbit coupling. The free electrons' damping isn't calculated, but taken as 0.1 eV. The transitions between bands are smeared by 0.1 eV, and their lifetimes, which would smooth peaks and dips, are left out.", "A reflectance is a flat surface's at normal incidence, and the colour is that of its mirror reflection in daylight. They and ε are means over polarisations. The film is free-standing and has that mean ε, and the sunlight is AM1.5G. The sphere is far smaller than the wavelength, and a value for a range is a mean over photon energy. The dip is the lowest clear local minimum from 390 to 750 nm, and its place is only rough.", "The lowest plasmon is taken as the first energy at which ε₁ rises through zero with an ε₂ under 2, or under 5 if that zero is sharp. The strongest peak of energy loss can lie far higher. Over 8 eV ε₁ often grazes zero, so the plasmon can be many eV wide, and another zero could have counted. Its energy hasn't been tested against measurement."], "values": {"unscreened_plasma_energy_of_free_electrons_eV": 4.37, "lowest_plasmon_eV": 12.53, "interband_onset_eV": null, "reflectance_percent": {"450 nm": 50, "550 nm": 45, "633 nm": 38, "650 nm": 38}, "permittivity_at_633_nm": {"ε1": 7.2, "ε2": 11}, "dip_in_reflectance": {"wavelength_nm": 650, "reflectance_percent": 38}, "interband_ε2": {"0.5 eV": 86, "0.75 eV": 76, "1 eV": 42, "1.25 eV": 16, "1.5 eV": 12, "2 eV": 11, "3 eV": 26, "5 eV": 18}, "colour_CIELAB": {"L*": 72, "a*": -4, "b*": -8, "C*": 8}, "sunlight_absorbed_by_an_opaque_piece_percent": 43, "daylight_through_a_10_nm_film_percent": 28, "absorption_of_a_small_sphere_in_water_um2_per_um3": {"400 to 700 nm": 9.4, "700 to 1350 nm": 7.8}, "mean_interband_ε2_from_800_to_2500_nm": 44}, "structure": {"cell": {"a": 6.099}, "sites": [["Ti", "8c", 0.25, 0.25, 0.25], ["Ni", "4a", 0, 0, 0], ["Ir", "4b", 0.5, 0.5, 0.5]], "relaxed_in": "r²SCAN", "starting_structure": "a calculated one from the Alexandria database"}, "ground_state": {"method": "r²SCAN", "program": "dft", "energy_above_hull_meV_per_atom": 37, "magnetic_order": "none"}, "notes_on_the_results": {"notes": ["The mean ε₁ first rises through zero at 1.66 eV, but with an ε₂ of 11 that is too damped to count as a plasmon. The lowest zero that is sharp, or has little loss, is the plasmon at 12.53 eV.", "Up to 8 eV, the mean ε₂ of the transitions between bands has local peaks of 26 at 3.0 eV and 19 at 4.9 eV. It is already over 1 at 0.3 eV, the lowest energy that is looked at, so no onset is given. A clear window, in which it stays under 1 just above the plasmon, is looked for only where the plasmon lies under 5 eV.", "Between 0.5 and 5 eV, a small sphere of it in water absorbs with its most prominent peak at 1.62 eV, where its cross-section for each volume is 15 μm² per μm³ and ε is −1.4 + 11i. By 5 eV that cross-section has risen further, to 29. The sphere's plasmon needs ε₁ near −3.5 and a small ε₂."]}, "run_times": {"this_property": ["r²SCAN single point with independent-particle optics (4 atoms, 1,024 k-points, 70 bands, k·p interpolation between the k-points): 24 s on 4 vCPUs (AMD EPYC)."]}}